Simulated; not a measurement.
{"material": "amorphous SiO₂/largely crystalline HfO₂ with an oxide layer of In, at 3.6×10¹⁴ cations/cm²", "family": "thinner and thicker dipole layers between amorphous silica and largely crystalline hafnia", "design": {"dopant": "In", "codopant": null, "share": 50, "cations": 4}, "added_cations_1e14_per_cm2": {"In": 3.63}, "method": "Learned potentials made this structure. NEP89 quenched the two films, and PET-MAD relaxed them, and then, with every mass set to 25 u, melted the middle of the stack at 5000 K, held it at 3200 K for 4.5 ps, cooled it to 1400 K in 9 ps and then to 100 K, and relaxed it. r²SCAN at 500 eV (PAW, Γ point, dipole correction) then relaxed it for up to 12 steps, towards 0.12 eV/Å. Atoms tagged 0 stayed where the potentials put them, and those tagged 2 moved as one body. The undoped stacks' and crystalline oxides' values were calculated beforehand in the DFT code, with the same PAW files. A threshold shift is the vacuum step of a blank, which is the same stack with a layer of HfO₂, less this stack's. The blank's layer has as many cations as this one. What HSE06 adds to the blank is taken from a blank with eight. No cell was tested for whether bonds still join the silica to the hafnia.", "check_against_measurements": "At this dose the method failed its check. With La, Al and Y, mean shifts from the blank were 0.165 V off, where predicting no shift gives 0.166, though the three came out in the measured order. From the stack with no layer, which wasn't the check's zero, they were 0.05 V off. The measured values were interpolated or scaled from other doses, and the other elements and quantities are unchecked at this one. No measured shift was compared for In.", "limits": "There is no silicon channel, gate metal or fixed charge, and the layer was put at the interface by hand. The potentials have no explicit long-range electrostatics. PET-MAD's energies favour large dipoles more than r²SCAN's do, so it probably exaggerates differences between layers. The slab's free faces can set its gap. The melt's height is fixed by an assumed volume for each oxide, which the added thickness mostly repeats.", "note": "This is one small glass. Its step scatters from glass to glass by 0.6 to 1.2 V, depending on the layer, so only the mean of many is a prediction. A state's shares are as the DFT code divides it among the atoms, and another division would give other shares.", "zero_of_the_shifts": "The blank only adds HfO₂ to HfO₂, which should shift nothing, yet its vacuum step lies 0.21 ± 0.05 V from that of the stack with no layer, for an unknown cause. So the zero of these shifts is unsure by about that much, and those from the blank were mostly more negative than the measured ones. This layer's mean shift is negative from the blank and positive from the stack with no layer, so the calculation doesn't show which way it moves a threshold.", "threshold_shift_of_all_cells_V": {"mean": -0.152, "standard_error": 0.062, "cells": 127, "mean_from_the_stack_with_no_layer": 0.06}, "r2SCAN": {"vacuum_step_hafnia_less_silica_eV": -1.447, "slab_gap_eV": 3.185, "highest_filled_state_shares": {"O": 0.94, "Si": 0.0, "Hf": 0.06, "In": 0.0}, "lowest_empty_state_shares": {"O": 0.51, "Si": 0.03, "Hf": 0.04, "In": 0.43}, "threshold_shift_V": 0.274, "largest_force_left_eV_per_angstrom": 0.098, "dopants": {"In": {"effective_coordination_number": 4.28, "oxygen_bond_angstrom": 2.096, "share_of_its_oxygens_on_Si": 0.5, "share_of_its_oxygens_on_Hf": 0.5}}, "Si_O_Si_bridges": 42, "oxygens_on_one_Si": 12, "O_O_bonds": 0}, "structure_from_the_learned_potentials": {"cell_angstrom": [10.5, 10.5, 28.0], "elements": "O Si O Si O O O Si O O Si Si O O Si Si O Si O Si O O O O O O Si O O Si Si O Si O O O O O O O O O Si O Si Si Si Si O O O O O O O O Si Si O O O O Si Si O O Si O O O O Si O O Hf O Hf O O O O O O O Hf Hf O Hf O O O O O O O O O O O Hf O Hf O O O Hf Hf O Hf O Hf O O O O Hf O O O O O Hf Hf Hf O Hf O Hf O O O O O Hf Hf O Hf Hf Hf O Hf O Hf O O In O O In O O In O In", "tags": "1001101011100111000101100011100111001000000110010111100010001011001111101211211111111112221221112222222121112221222121212221111122212112222111221111111111", "positions_angstrom": [[3.339, 1.905, 12.535], [8.084, 5.656, 6.744], [2.458, 1.23, 7.941], [10.399, 1.133, 12.325], [4.117, 6.217, 10.114], [4.621, 7.228, 5.65], [2.43, 2.88, 10.057], [8.967, 0.831, 7.329], [6.588, 7.221, 13.958], [3.949, 8.621, 10.692], [3.053, 3.259, 11.524], [7.81, 8.662, 6.946], [7.625, 8.585, 8.579], [8.27, 6.877, 10.567], [3.402, 7.182, 11.262], [5.226, 9.533, 10.341], [8.011, 5.58, 8.373], [2.859, 3.557, 5.912], [8.404, 7.239, 6.418], [7.929, 8.404, 10.155], [5.014, 1.647, 7.387], [0.91, 6.257, 14.553], [9.25, 2.202, 11.786], [6.356, 9.006, 6.314], [0.539, 3.223, 8.109], [4.599, 8.04, 8.113], [6.02, 3.036, 11.227], [9.406, 4.458, 10.376], [4.808, 0.329, 11.191], [5.016, 5.669, 6.064], [3.93, 6.607, 8.539], [6.576, 8.848, 10.917], [1.242, 7.38, 9.38], [2.201, 4.315, 12.328], [9.648, 1.973, 6.38], [4.716, 5.544, 7.641], [0.604, 0.527, 10.965], [10.43, 6.488, 9.097], [6.643, 5.344, 5.98], [5.637, 10.237, 8.903], [2.336, 6.854, 8.297], [2.965, 3.714, 7.523], [6.07, 1.26, 8.534], [7.214, 4.036, 11.632], [7.392, 7.925, 15.165], [10.417, 3.417, 6.59], [4.815, 8.59, 6.584], [10.087, 6.618, 15.458], [9.85, 0.458, 8.623], [9.203, 9.309, 10.543], [6.038, 2.04, 12.571], [0.842, 1.944, 13.38], [1.805, 7.152, 10.891], [3.967, 4.629, 5.317], [7.546, 1.38, 7.887], [0.984, 8.976, 9.188], [4.718, 1.006, 12.605], [3.644, 0.997, 6.798], [3.87, 9.921, 6.368], [9.304, 4.615, 6.36], [4.593, 3.772, 11.29], [1.226, 3.705, 5.608], [9.042, 5.823, 9.602], [8.849, 3.783, 11.743], [8.76, 9.914, 6.541], [3.258, 1.998, 5.552], [10.447, 10.07, 9.822], [4.987, 0.275, 13.984], [6.157, 2.268, 9.822], [9.331, 4.545, 13.06], [9.839, 10.35, 13.14], [2.073, 2.758, 8.475], [9.393, 5.249, 15.954], [3.16, 9.125, 20.862], [6.803, 6.547, 18.452], [8.646, 5.304, 18.463], [1.408, 8.011, 21.147], [1.433, 7.843, 18.986], [2.812, 7.542, 16.636], [10.242, 10.34, 16.653], [0.055, 7.55, 16.747], [8.292, 2.568, 18.91], [6.374, 4.673, 17.704], [3.129, 2.224, 17.06], [3.348, 1.057, 18.666], [3.034, 6.565, 18.439], [8.359, 1.512, 14.872], [10.158, 0.098, 22.25], [8.407, 4.195, 22.676], [4.906, 4.195, 22.683], [1.561, 0.007, 18.449], [8.41, 1.389, 22.625], [1.41, 9.449, 22.674], [4.909, 7.243, 18.876], [1.739, 3.571, 15.384], [1.416, 2.483, 19.067], [10.157, 9.125, 20.861], [8.407, 9.447, 22.676], [4.908, 6.638, 22.626], [3.159, 5.345, 22.252], [10.155, 1.348, 20.665], [3.16, 0.094, 22.253], [1.405, 6.639, 22.619], [8.361, 0.051, 18.53], [1.404, 1.391, 22.622], [10.029, 1.124, 18.451], [10.102, 6.7, 18.598], [1.09, 5.36, 18.3], [6.658, 0.096, 22.252], [3.16, 3.875, 20.861], [8.406, 2.76, 21.15], [7.033, 7.243, 16.582], [6.654, 3.876, 20.862], [3.16, 1.348, 20.67], [4.908, 9.446, 22.679], [1.531, 3.626, 17.415], [6.653, 6.599, 20.67], [4.518, 5.271, 15.385], [6.656, 9.127, 20.86], [4.912, 2.504, 19.004], [10.158, 6.597, 20.666], [8.407, 8.011, 21.15], [6.656, 5.344, 22.254], [1.47, 9.208, 16.941], [6.398, 1.892, 16.876], [9.17, 10.297, 14.966], [8.384, 7.756, 19.057], [6.36, 1.62, 14.871], [1.411, 4.197, 22.676], [3.159, 6.598, 20.668], [4.911, 1.389, 22.628], [6.966, 3.7, 15.309], [8.409, 6.636, 22.62], [4.842, 3.601, 16.834], [6.618, 0.964, 18.65], [10.159, 3.873, 20.861], [4.908, 8.008, 21.151], [1.41, 2.759, 21.148], [10.159, 5.345, 22.249], [3.405, 4.722, 17.744], [8.289, 3.83, 17.152], [4.917, 10.384, 18.51], [4.907, 2.758, 21.153], [6.656, 1.35, 20.668], [7.308, 9.553, 15.183], [0.689, 4.129, 13.716], [4.585, 2.615, 15.034], [2.272, 10.28, 15.546], [6.282, 5.306, 14.329], [3.679, 6.926, 12.816], [9.034, 7.729, 14.799], [2.625, 1.683, 14.826], [10.114, 2.734, 17.15], [3.029, 6.545, 14.731]]}, "structure_after_r2SCAN": {"cell_angstrom": [10.5, 10.5, 28.0], "elements": "O Si O Si O O O Si O O Si Si O O Si Si O Si O Si O O O O O O Si O O Si Si O Si O O O O O O O O O Si O Si Si Si Si O O O O O O O O Si Si O O O O Si Si O O Si O O O O Si O O Hf O Hf O O O O O O O Hf Hf O Hf O O O O O O O O O O O Hf O Hf O O O Hf Hf O Hf O Hf O O O O Hf O O O O O Hf Hf Hf O Hf O Hf O O O O O Hf Hf O Hf Hf Hf O Hf O Hf O O In O O In O O In O In", "tags": "1001101011100111000101100011100111001000000110010111100010001011001111101211211111111112221221112222222121112221222121212221111122212112222111221111111111", "positions_angstrom": [[3.235, 2.003, 12.435], [8.084, 5.656, 6.744], [2.458, 1.23, 7.941], [10.343, 1.233, 12.243], [4.124, 6.216, 10.104], [4.621, 7.228, 5.65], [2.384, 2.914, 10.038], [8.967, 0.831, 7.329], [6.379, 7.433, 13.708], [3.966, 8.612, 10.69], [2.989, 3.367, 11.47], [7.81, 8.662, 6.946], [7.625, 8.585, 8.579], [8.259, 6.894, 10.564], [3.402, 7.179, 11.235], [5.22, 9.552, 10.344], [8.011, 5.58, 8.373], [2.859, 3.557, 5.912], [8.404, 7.239, 6.418], [7.928, 8.428, 10.157], [5.014, 1.647, 7.387], [0.668, 6.519, 14.294], [9.142, 2.225, 11.685], [6.356, 9.006, 6.314], [0.539, 3.223, 8.109], [4.599, 8.04, 8.113], [5.935, 3.105, 11.147], [9.399, 4.46, 10.32], [4.711, 0.349, 11.148], [5.016, 5.669, 6.064], [3.93, 6.607, 8.539], [6.59, 8.914, 10.926], [1.239, 7.383, 9.372], [2.142, 4.463, 12.218], [9.648, 1.973, 6.38], [4.716, 5.544, 7.641], [0.592, 0.583, 10.928], [10.43, 6.488, 9.097], [6.643, 5.344, 5.98], [5.637, 10.237, 8.903], [2.336, 6.854, 8.297], [2.965, 3.714, 7.523], [6.07, 1.26, 8.534], [7.139, 4.092, 11.489], [7.133, 8.152, 14.927], [10.417, 3.417, 6.59], [4.815, 8.59, 6.584], [9.85, 6.872, 15.206], [9.85, 0.458, 8.623], [9.213, 9.316, 10.542], [5.924, 2.104, 12.477], [0.751, 2.134, 13.25], [1.805, 7.163, 10.882], [3.967, 4.629, 5.317], [7.546, 1.38, 7.887], [0.984, 8.976, 9.188], [4.586, 1.078, 12.528], [3.644, 0.997, 6.798], [3.87, 9.921, 6.368], [9.304, 4.615, 6.36], [4.529, 3.862, 11.236], [1.226, 3.705, 5.608], [9.035, 5.847, 9.594], [8.751, 3.805, 11.648], [8.76, 9.914, 6.541], [3.258, 1.998, 5.552], [10.453, 10.078, 9.817], [4.804, 0.429, 13.945], [6.09, 2.295, 9.78], [9.175, 4.605, 12.956], [9.805, 10.464, 13.081], [2.073, 2.758, 8.475], [9.164, 5.519, 15.735], [2.906, 9.352, 20.607], [6.556, 6.766, 18.206], [8.392, 5.524, 18.214], [1.154, 8.238, 20.893], [1.176, 8.068, 18.744], [2.567, 7.732, 16.438], [10.036, 10.575, 16.483], [-0.184, 7.799, 16.496], [8.085, 2.791, 18.679], [6.148, 4.896, 17.46], [2.858, 2.44, 16.836], [3.11, 1.263, 18.422], [2.788, 6.775, 18.23], [8.205, 1.676, 14.688], [9.905, 0.325, 21.995], [8.153, 4.423, 22.422], [4.652, 4.422, 22.429], [1.358, 0.211, 18.266], [8.156, 1.617, 22.37], [1.157, 9.677, 22.419], [4.661, 7.475, 18.641], [1.631, 3.908, 15.19], [1.149, 2.702, 18.821], [9.904, 9.353, 20.606], [8.153, 9.675, 22.421], [4.654, 6.865, 22.372], [2.906, 5.572, 21.998], [9.902, 1.575, 20.411], [2.906, 0.322, 21.998], [1.151, 6.866, 22.364], [8.126, 0.277, 18.29], [1.15, 1.618, 22.368], [9.784, 1.379, 18.217], [9.834, 6.919, 18.337], [0.837, 5.596, 18.065], [6.405, 0.323, 21.998], [2.907, 4.103, 20.607], [8.153, 2.987, 20.896], [6.782, 7.455, 16.335], [6.4, 4.104, 20.608], [2.906, 1.576, 20.416], [4.655, 9.674, 22.425], [1.272, 3.871, 17.194], [6.399, 6.826, 20.416], [4.319, 5.465, 15.296], [6.402, 9.354, 20.606], [4.659, 2.734, 18.752], [9.904, 6.825, 20.411], [8.153, 8.238, 20.895], [6.403, 5.572, 22.0], [1.248, 9.422, 16.762], [6.286, 2.226, 16.692], [8.961, 10.44, 14.823], [8.13, 7.982, 18.799], [6.215, 1.829, 14.71], [1.157, 4.424, 22.421], [2.906, 6.826, 20.414], [4.658, 1.616, 22.374], [6.84, 3.937, 14.99], [8.156, 6.864, 22.365], [4.599, 3.82, 16.68], [6.4, 1.191, 18.413], [9.906, 4.101, 20.606], [4.654, 8.236, 20.896], [1.156, 2.987, 20.894], [9.905, 5.572, 21.994], [3.156, 4.922, 17.597], [8.043, 4.056, 16.87], [4.7, 10.629, 18.211], [4.654, 2.986, 20.898], [6.403, 1.578, 20.414], [7.057, 9.777, 14.996], [0.56, 4.348, 13.525], [4.424, 2.824, 14.879], [2.094, 10.495, 15.41], [5.979, 5.534, 14.11], [3.678, 6.891, 12.784], [8.788, 7.986, 14.568], [2.481, 1.895, 14.674], [9.882, 2.976, 16.884], [2.783, 6.657, 14.626]]}, "run_times": ["melt and quench of 2 cells with the learned potential PET-MAD, 64 runs (154 atoms): 1,990 to 5,156 s each on 4 vCPUs (AMD EPYC, Intel Xeon).", "r²SCAN relaxation, 127 runs (154 atoms): 94 to 569 s each on 16 vCPUs (AMD EPYC, Intel Xeon).", "HSE06 single point, 4 runs (154 atoms): 332 to 412 s each on 16 vCPUs (AMD EPYC)."]}